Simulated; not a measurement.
{"formula": "Sm3RuO7", "space_group": "Amm2", "property": "band gap and magnetic moments under pressure", "method": {"name": "r²SCAN, from cells of slightly less and more volume with the shape and atoms relaxed, at 0 K", "program": "our DFT code", "known_error": "In our tests of r²SCAN on nine mostly stiff crystals without moments, the gap's dE/d ln V was on average 1.0 eV from the measured one and its dE/dP 7 meV per GPa, though a soft crystal's error per GPa can be many times that, and those tests say nothing of a magnet's slopes; none of those tests used our PAW files with 4f in the core."}, "notes": ["With 4f held in the core, the band edges are those of the other electrons, and the real crystal may have a 4f level between them.", "The remaining notes are on the crystal's structure and ground state.", "Sm is calculated as trivalent, with its 4f electrons held in the core, so their moment and levels are left out. Its PAW file is pslibrary's, regenerated with an added f projector that was set by agreement with VASP.", "Sm's empty 4f level may really lie below the conduction band, and narrow the gap.", "r²SCAN can choose the wrong magnetic order, or give one to a crystal that really has none."], "caution": "Some of these results are doubtful; see the notes after them.", "structure": {"cell": {"a": 7.431, "b": 10.722, "c": 7.449}, "sites": [["Sm", "4c", 0.2475, 0, 0], ["Sm", "4d", 0, 0.2196, 0.3357], ["Sm", "4e", 0.5, 0.2268, 0.7306], ["Ru", "4c", 0.2515, 0, 0.537], ["O", "2a", 0, 0, 0.4583], ["O", "2b", 0.5, 0, 0.6264], ["O", "4d", 0, 0.1336, 0.0583], ["O", "4e", 0.5, 0.1312, 0.0069], ["O", "8f", 0.2117, 0.126, 0.7279], ["O", "8f", 0.2927, 0.1287, 0.3638]], "relaxed_in": "r²SCAN", "starting_structure": "a measured one from the Crystallography Open Database"}, "values": {"gap_slope_with_pressure_meV_per_GPa": null, "gap_slope_with_log_volume_eV": null, "least_direct_gap_slope_with_log_volume_eV": -0.14, "log_moment_slope_with_log_volume": 0.06, "hydrostatic_bulk_modulus_GPa": 110}, "ground_state": {"method": "r²SCAN", "program": "our DFT code", "energy_above_hull_meV_per_atom": 0, "band_gap_eV": 1.26, "magnetic_order_without_4f_moments": "antiferromagnetic"}, "notes_on_the_results": {"notes": ["With 2% less and more volume (steps of 0.02 in ln V), and the shape and atoms relaxed, in the same magnetic order, the pressure changes by +2.19 and −2.20 GPa, which is a bulk modulus of 110 GPa. Each 1% of volume changes a by 0.19%, b by 0.01% and c by 0.80%.", "The r²SCAN gap changes by +10 meV when squeezed and by −2 meV when stretched. Those make no single slope. The squeezed side alone gives a dE/d ln V of −0.52 eV and the stretched side −0.11, and neither counts as a result.", "The least direct gap changes by +2 meV when squeezed and by −3 meV when stretched, so its dE/d ln V is −0.14 eV and its dE/dP is 1.3 meV per GPa.", "The integral of the spin density's size, which is 0.27 μB per atom, changes by −0.11% when squeezed and by +0.11% when stretched, so d ln m/d ln V is 0.06.", "A slope of under 1 eV in the volume is within the method's error, so even its sign is unsure.", "The remaining notes are on the crystal's structure and ground state.", "The crystal's relaxation began in space group Cmcm with 22 atoms in the primitive cell, and didn't keep that symmetry.", "The pattern of the opposed spins is in doubt, since the order that was lowest in rougher runs seems to lack a change of structure by which the ground state gained. In rougher runs, whose k-points may differ, another magnetic order has nearly the lowest one's energy, and a gap in r²SCAN that is about 0.3 eV narrower.", "Without a U, the gap in r²SCAN of a compound with moments on an open d shell can be several times too narrow.", "The ground state leaves out spin–orbit coupling, which is strong on Ru, and can change or remove the moments, and with them the order and any gap."]}, "run_times": {"this_property": ["Our DFT code, r²SCAN relaxation in a fixed cell, 9 runs (44 atoms, 75 k-points, spin-polarised): from 3.2 min (3 steps) to 7.4 min (5 steps) on 16 vCPUs (AMD EPYC), summing to 43 min.", "Our DFT code, r²SCAN single point with band energies, 3 runs (44 atoms, 75 k-points, bands at 41 k-points, spin-polarised): 1.9 to 2.4 min each on 16 vCPUs (AMD EPYC), summing to 6.4 min.", "Together these used 13 vCPU-hours."]}}